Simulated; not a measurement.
{"series": "S on the dangling bonds in a stack of HfO₂ on Si(001)", "what_changes": "the site", "about": "These values are gathered from the members' own records, and the series may have further members that aren't given here. A pair of members is compared in the methods that have both. The methods disagree on it if two put it in opposite orders, each by more than any stated margin, and it's otherwise too close to tell if one is within that margin. Signs are counted likewise. A percentage is null where the mean size is within the margin. Agreement between methods doesn't show that they're right.", "quantities": [{"quantity": "the binding energy against the free atoms or radicals, in eV, with the Fermi level at mid-gap in Si", "methods_and_checks": ["Plane-wave PAW DFT, with waves that fade out about a cutoff of 510 eV and end at 561, the one k-point (¼, ¼, ¼) and 0.01 eV of Gaussian smearing. The meta-GGA r²SCAN and the screened hybrid HSE06 each relaxed all the atoms, at a fixed lattice. The learned potential PET-MAD proposed the forms. Each defect is in its lowest held charge, and a group such as OH is whole unless a note says otherwise. A layer's band edges are calculated apart, in the same functional on a k-mesh, and lined up by the potential at its inner atoms. They are the bulk material's, and lack a thin layer's confinement, though a monolayer's are those of the lone sheet. A crystal's have r²SCAN's shift from spin–orbit coupling, which nothing else has, and a glass's lie in the tails of its bands. Against 10 measured activation energies of H₂'s reaction with dangling bonds and of the H's loss, with zero-point terms, HSE06 was 0.35 eV off on average (16% of their size). That missed our marks, but beat predicting no change between like cases. The others' mean misses were: HISS 0.36 eV (17%), r²SCAN 0.39 eV (18%). At the Si and Ge of a channel, its barriers counted from H₂ in the gas were on average 0.33 eV too low (21%), and its energies to free an H atom 0.48 eV too high (18%). Some of the measured barriers count from H₂ dissolved in the oxide, which could move that first error by 0.1 eV (6%) either way. Those are all in Si, SiGe, SiC or SiO₂, and no other material's, passivant's or step's energy was checked. r²SCAN's anharmonic X–H stretches were on average 2.6% from 12 measured ones, some of them on free surfaces. That failed our check, as it did no better between like cases than predicting no change. Against 10 measured levels of dangling bonds at Si and SiC under SiO₂, HSE06 was 0.58 eV off on average (28% of the gap). That failed our check, as it did no better between like cases than predicting no change. On Si its +1/0 levels were on average 0.31 eV too low (28%), and its 0/−1 levels 0.13 eV too high (12%). On SiC those of a C adatom over a second-layer C, which may not be the measured centre, were 2.01 eV too high (62%). Against 46 measured levels of main-group defects in bulk crystals, placed in the middle of such stacks' channels, HSE06 gave a value for 43, and was 0.13 eV off on average (7% of the gap). That missed our marks, but beat predicting no change between like cases. Against 24 measured levels of transition metals placed likewise, HSE06 was 0.18 eV off on average (13% of the gap). That passed our check. Against 9 measured levels in insulators, which are less surely assigned, HSE06 gave a value for 7, and was 0.54 eV off on average (8% of the insulator's calculated gap), mostly too low. That missed our marks, but beat predicting no change between like cases. Against 36 measured valence offsets at insulators, HSE06 was 0.73 eV off on average (36% of their size), mostly too low. That missed our marks, but beat predicting no change between like cases. HSE06's isotropic hyperfine couplings were a median of 22% from 9 measured ones. That missed our marks, but beat predicting no change between like cases. For HfO₂ on Si(001), the HSE06 barrier for holes from Si into amorphous HfO₂, as a mean over its interfaces, is 0.20 eV (8%) under the median of 6 laboratories' measurements, which span 0.6 eV. For HfO₂ on Si(001), the HSE06 barrier for electrons from the valence edge of Si into amorphous HfO₂, as a mean over its interfaces, is 0.07 eV (2%) under one laboratory's measurement. "], "members": [{"member": "a dangling bond on Si, backed by three Si, at H111, 0.6 Å into the Si from interface 1, the upper (001) face of Si under HfO₂", "note": "The stack was built round an H atom at this site, so a larger passivant may have less room than one that was there as the insulator grew. In HSE06 the passivant isn't only a cap, as it also bonds to other atoms: in charge +1 and 0, Si99; in charge −1, Hf146 and Hf182. Such a charge's energies aren't those of one bond. Bare: In r²SCAN charge +1 lies 0.39 eV lower, by its relaxation alone, once the defect has moved to a site nearby, which isn't counted here. With the passivant: In HSE06's charge 0 every held start rebonded, so that the defect left the site at which it was made, or spread into the glass. A level to a charge that stayed includes that rearrangement, which needn't be undone when the carrier returns. With the passivant: In r²SCAN charge +1 lies 0.55 eV lower, by its relaxation alone, once the defect has moved to a site nearby, which isn't counted here. With the passivant: In r²SCAN charge −1 lies 0.63 eV lower, by its relaxation alone, once the defect has moved to a site nearby, which isn't counted here. With the passivant: In HSE06 these atoms have left their sites in the clean stack, by up to 1.8 Å: in charge +1, O110. The energies and levels of such a charge include that rearrangement.", "HSE06": 3.89, "HISS": 3.94, "r²SCAN": 4.16}, {"member": "a dangling bond on Si, backed by two Si and one O, at H113, 0.5 Å into the Si from interface 1, the upper (001) face of Si under HfO₂", "note": "At mid-gap HSE06 has the charge 0 when bare, and −1 with the passivant. The stack was built round an H atom at this site, so a larger passivant may have less room than one that was there as the insulator grew. In HSE06 the passivant isn't only a cap, as it also bonds to other atoms: in charge +1, Si93; in charge 0, Si93 and Hf146; in charge −1, Hf146 and Hf163. Such a charge's energies aren't those of one bond. With the passivant: In HSE06's charge +1 every held start rebonded, so that the defect left the site at which it was made, or spread into the glass. A level to a charge that stayed includes that rearrangement, which needn't be undone when the carrier returns.", "HSE06": 4.22, "HISS": 4.12, "r²SCAN": 4.51}], "agreement": {"margin": 0.05, "all methods": {"on_each_member's_sign": {"agree": 2, "disagree": 0}, "on_each_pair's_order": {"agree": 1, "disagree": 0}}, "HISS against HSE06": {"on_each_member's_sign": {"agree": 2, "disagree": 0}, "on_each_pair's_order": {"agree": 1, "disagree": 0}, "mean_difference": -0.025, "mean_absolute_difference_as_percent_of_the_mean_size": 1.8, "mean_absolute_difference_in_changes_between_members_as_percent_of_their_mean_size": 45.5}, "r²SCAN against HSE06": {"on_each_member's_sign": {"agree": 2, "disagree": 0}, "on_each_pair's_order": {"agree": 1, "disagree": 0}, "mean_difference": 0.28, "mean_absolute_difference_as_percent_of_the_mean_size": 6.9, "mean_absolute_difference_in_changes_between_members_as_percent_of_their_mean_size": 6.1}}}, {"quantity": "the energy that passivation takes up, in eV, with atoms exchanged with their elements and the Fermi level at mid-gap in Si", "methods_and_checks": ["Plane-wave PAW DFT, with waves that fade out about a cutoff of 510 eV and end at 561, the one k-point (¼, ¼, ¼) and 0.01 eV of Gaussian smearing. The meta-GGA r²SCAN and the screened hybrid HSE06 each relaxed all the atoms, at a fixed lattice. The learned potential PET-MAD proposed the forms. Each defect is in its lowest held charge, and a group such as OH is whole unless a note says otherwise. A layer's band edges are calculated apart, in the same functional on a k-mesh, and lined up by the potential at its inner atoms. They are the bulk material's, and lack a thin layer's confinement, though a monolayer's are those of the lone sheet. A crystal's have r²SCAN's shift from spin–orbit coupling, which nothing else has, and a glass's lie in the tails of its bands. Against 10 measured activation energies of H₂'s reaction with dangling bonds and of the H's loss, with zero-point terms, HSE06 was 0.35 eV off on average (16% of their size). That missed our marks, but beat predicting no change between like cases. The others' mean misses were: HISS 0.36 eV (17%), r²SCAN 0.39 eV (18%). At the Si and Ge of a channel, its barriers counted from H₂ in the gas were on average 0.33 eV too low (21%), and its energies to free an H atom 0.48 eV too high (18%). Some of the measured barriers count from H₂ dissolved in the oxide, which could move that first error by 0.1 eV (6%) either way. Those are all in Si, SiGe, SiC or SiO₂, and no other material's, passivant's or step's energy was checked. r²SCAN's anharmonic X–H stretches were on average 2.6% from 12 measured ones, some of them on free surfaces. That failed our check, as it did no better between like cases than predicting no change. Against 10 measured levels of dangling bonds at Si and SiC under SiO₂, HSE06 was 0.58 eV off on average (28% of the gap). That failed our check, as it did no better between like cases than predicting no change. On Si its +1/0 levels were on average 0.31 eV too low (28%), and its 0/−1 levels 0.13 eV too high (12%). On SiC those of a C adatom over a second-layer C, which may not be the measured centre, were 2.01 eV too high (62%). Against 46 measured levels of main-group defects in bulk crystals, placed in the middle of such stacks' channels, HSE06 gave a value for 43, and was 0.13 eV off on average (7% of the gap). That missed our marks, but beat predicting no change between like cases. Against 24 measured levels of transition metals placed likewise, HSE06 was 0.18 eV off on average (13% of the gap). That passed our check. Against 9 measured levels in insulators, which are less surely assigned, HSE06 gave a value for 7, and was 0.54 eV off on average (8% of the insulator's calculated gap), mostly too low. That missed our marks, but beat predicting no change between like cases. Against 36 measured valence offsets at insulators, HSE06 was 0.73 eV off on average (36% of their size), mostly too low. That missed our marks, but beat predicting no change between like cases. HSE06's isotropic hyperfine couplings were a median of 22% from 9 measured ones. That missed our marks, but beat predicting no change between like cases. For HfO₂ on Si(001), the HSE06 barrier for holes from Si into amorphous HfO₂, as a mean over its interfaces, is 0.20 eV (8%) under the median of 6 laboratories' measurements, which span 0.6 eV. For HfO₂ on Si(001), the HSE06 barrier for electrons from the valence edge of Si into amorphous HfO₂, as a mean over its interfaces, is 0.07 eV (2%) under one laboratory's measurement. "], "members": [{"member": "a dangling bond on Si, backed by three Si, at H111, 0.6 Å into the Si from interface 1, the upper (001) face of Si under HfO₂", "note": "The stack was built round an H atom at this site, so a larger passivant may have less room than one that was there as the insulator grew. In HSE06 the passivant isn't only a cap, as it also bonds to other atoms: in charge +1 and 0, Si99; in charge −1, Hf146 and Hf182. Such a charge's energies aren't those of one bond. Bare: In r²SCAN charge +1 lies 0.39 eV lower, by its relaxation alone, once the defect has moved to a site nearby, which isn't counted here. With the passivant: In HSE06's charge 0 every held start rebonded, so that the defect left the site at which it was made, or spread into the glass. A level to a charge that stayed includes that rearrangement, which needn't be undone when the carrier returns. With the passivant: In r²SCAN charge +1 lies 0.55 eV lower, by its relaxation alone, once the defect has moved to a site nearby, which isn't counted here. With the passivant: In r²SCAN charge −1 lies 0.63 eV lower, by its relaxation alone, once the defect has moved to a site nearby, which isn't counted here. With the passivant: In HSE06 these atoms have left their sites in the clean stack, by up to 1.8 Å: in charge +1, O110. The energies and levels of such a charge include that rearrangement.", "HSE06": -1.05, "HISS": -1.25, "r²SCAN": -1.21}, {"member": "a dangling bond on Si, backed by two Si and one O, at H113, 0.5 Å into the Si from interface 1, the upper (001) face of Si under HfO₂", "note": "At mid-gap HSE06 has the charge 0 when bare, and −1 with the passivant. The stack was built round an H atom at this site, so a larger passivant may have less room than one that was there as the insulator grew. In HSE06 the passivant isn't only a cap, as it also bonds to other atoms: in charge +1, Si93; in charge 0, Si93 and Hf146; in charge −1, Hf146 and Hf163. Such a charge's energies aren't those of one bond. With the passivant: In HSE06's charge +1 every held start rebonded, so that the defect left the site at which it was made, or spread into the glass. A level to a charge that stayed includes that rearrangement, which needn't be undone when the carrier returns.", "HSE06": -1.37, "HISS": -1.43, "r²SCAN": -1.56}], "agreement": {"margin": 0.05, "all methods": {"on_each_member's_sign": {"agree": 2, "disagree": 0}, "on_each_pair's_order": {"agree": 1, "disagree": 0}}, "HISS against HSE06": {"on_each_member's_sign": {"agree": 2, "disagree": 0}, "on_each_pair's_order": {"agree": 1, "disagree": 0}, "mean_difference": -0.13, "mean_absolute_difference_as_percent_of_the_mean_size": 10.7, "mean_absolute_difference_in_changes_between_members_as_percent_of_their_mean_size": 43.8}, "r²SCAN against HSE06": {"on_each_member's_sign": {"agree": 2, "disagree": 0}, "on_each_pair's_order": {"agree": 1, "disagree": 0}, "mean_difference": -0.175, "mean_absolute_difference_as_percent_of_the_mean_size": 14.5, "mean_absolute_difference_in_changes_between_members_as_percent_of_their_mean_size": 9.4}}}, {"quantity": "the level +1/0 with the passivant, in eV over the valence edge of Si", "methods_and_checks": ["Plane-wave PAW DFT, with waves that fade out about a cutoff of 510 eV and end at 561, the one k-point (¼, ¼, ¼) and 0.01 eV of Gaussian smearing. The meta-GGA r²SCAN and the screened hybrid HSE06 each relaxed all the atoms, at a fixed lattice. The learned potential PET-MAD proposed the forms. Each defect is in its lowest held charge, and a group such as OH is whole unless a note says otherwise. A layer's band edges are calculated apart, in the same functional on a k-mesh, and lined up by the potential at its inner atoms. They are the bulk material's, and lack a thin layer's confinement, though a monolayer's are those of the lone sheet. A crystal's have r²SCAN's shift from spin–orbit coupling, which nothing else has, and a glass's lie in the tails of its bands. Against 10 measured activation energies of H₂'s reaction with dangling bonds and of the H's loss, with zero-point terms, HSE06 was 0.35 eV off on average (16% of their size). That missed our marks, but beat predicting no change between like cases. The others' mean misses were: HISS 0.36 eV (17%), r²SCAN 0.39 eV (18%). At the Si and Ge of a channel, its barriers counted from H₂ in the gas were on average 0.33 eV too low (21%), and its energies to free an H atom 0.48 eV too high (18%). Some of the measured barriers count from H₂ dissolved in the oxide, which could move that first error by 0.1 eV (6%) either way. Those are all in Si, SiGe, SiC or SiO₂, and no other material's, passivant's or step's energy was checked. r²SCAN's anharmonic X–H stretches were on average 2.6% from 12 measured ones, some of them on free surfaces. That failed our check, as it did no better between like cases than predicting no change. Against 10 measured levels of dangling bonds at Si and SiC under SiO₂, HSE06 was 0.58 eV off on average (28% of the gap). That failed our check, as it did no better between like cases than predicting no change. On Si its +1/0 levels were on average 0.31 eV too low (28%), and its 0/−1 levels 0.13 eV too high (12%). On SiC those of a C adatom over a second-layer C, which may not be the measured centre, were 2.01 eV too high (62%). Against 46 measured levels of main-group defects in bulk crystals, placed in the middle of such stacks' channels, HSE06 gave a value for 43, and was 0.13 eV off on average (7% of the gap). That missed our marks, but beat predicting no change between like cases. Against 24 measured levels of transition metals placed likewise, HSE06 was 0.18 eV off on average (13% of the gap). That passed our check. Against 9 measured levels in insulators, which are less surely assigned, HSE06 gave a value for 7, and was 0.54 eV off on average (8% of the insulator's calculated gap), mostly too low. That missed our marks, but beat predicting no change between like cases. Against 36 measured valence offsets at insulators, HSE06 was 0.73 eV off on average (36% of their size), mostly too low. That missed our marks, but beat predicting no change between like cases. HSE06's isotropic hyperfine couplings were a median of 22% from 9 measured ones. That missed our marks, but beat predicting no change between like cases. For HfO₂ on Si(001), the HSE06 barrier for holes from Si into amorphous HfO₂, as a mean over its interfaces, is 0.20 eV (8%) under the median of 6 laboratories' measurements, which span 0.6 eV. For HfO₂ on Si(001), the HSE06 barrier for electrons from the valence edge of Si into amorphous HfO₂, as a mean over its interfaces, is 0.07 eV (2%) under one laboratory's measurement. "], "members": [{"member": "a dangling bond on Si, backed by three Si, at H111, 0.6 Å into the Si from interface 1, the upper (001) face of Si under HfO₂", "note": "The stack was built round an H atom at this site, so a larger passivant may have less room than one that was there as the insulator grew. In HSE06 the passivant isn't only a cap, as it also bonds to other atoms: in charge +1 and 0, Si99; in charge −1, Hf146 and Hf182. Such a charge's energies aren't those of one bond. Bare: In r²SCAN charge +1 lies 0.39 eV lower, by its relaxation alone, once the defect has moved to a site nearby, which isn't counted here. With the passivant: In HSE06's charge 0 every held start rebonded, so that the defect left the site at which it was made, or spread into the glass. A level to a charge that stayed includes that rearrangement, which needn't be undone when the carrier returns. With the passivant: In r²SCAN charge +1 lies 0.55 eV lower, by its relaxation alone, once the defect has moved to a site nearby, which isn't counted here. With the passivant: In r²SCAN charge −1 lies 0.63 eV lower, by its relaxation alone, once the defect has moved to a site nearby, which isn't counted here. With the passivant: In HSE06 these atoms have left their sites in the clean stack, by up to 1.8 Å: in charge +1, O110. The energies and levels of such a charge include that rearrangement.", "HSE06": -0.3, "HISS": -0.27, "TASK": -0.57, "r²SCAN": -0.68}, {"member": "a dangling bond on Si, backed by two Si and one O, at H113, 0.5 Å into the Si from interface 1, the upper (001) face of Si under HfO₂", "note": "In HSE06 these two charges are never the lowest together. The stack was built round an H atom at this site, so a larger passivant may have less room than one that was there as the insulator grew. In HSE06 the passivant isn't only a cap, as it also bonds to other atoms: in charge +1, Si93; in charge 0, Si93 and Hf146; in charge −1, Hf146 and Hf163. Such a charge's energies aren't those of one bond. With the passivant: In HSE06's charge +1 every held start rebonded, so that the defect left the site at which it was made, or spread into the glass. A level to a charge that stayed includes that rearrangement, which needn't be undone when the carrier returns.", "HSE06": 0.42, "HISS": 0.59, "TASK": 0.17, "r²SCAN": 0.09}], "agreement": {"margin": 0.05, "HISS against HSE06": {"on_each_member's_sign": {"agree": 2, "disagree": 0}, "on_each_pair's_order": {"agree": 1, "disagree": 0}, "mean_difference": 0.1, "mean_absolute_difference_as_percent_of_the_mean_size": 27.8, "mean_absolute_difference_in_changes_between_members_as_percent_of_their_mean_size": 19.4}, "TASK against HSE06": {"on_each_member's_sign": {"agree": 2, "disagree": 0}, "on_each_pair's_order": {"agree": 1, "disagree": 0}, "mean_difference": -0.26, "mean_absolute_difference_as_percent_of_the_mean_size": 72.2, "mean_absolute_difference_in_changes_between_members_as_percent_of_their_mean_size": 2.8}, "r²SCAN against HSE06": {"on_each_member's_sign": {"agree": 2, "disagree": 0}, "on_each_pair's_order": {"agree": 1, "disagree": 0}, "mean_difference": -0.355, "mean_absolute_difference_as_percent_of_the_mean_size": 98.6, "mean_absolute_difference_in_changes_between_members_as_percent_of_their_mean_size": 6.9}}}, {"quantity": "the level 0/−1 with the passivant, in eV over the valence edge of Si", "methods_and_checks": ["Plane-wave PAW DFT, with waves that fade out about a cutoff of 510 eV and end at 561, the one k-point (¼, ¼, ¼) and 0.01 eV of Gaussian smearing. The meta-GGA r²SCAN and the screened hybrid HSE06 each relaxed all the atoms, at a fixed lattice. The learned potential PET-MAD proposed the forms. Each defect is in its lowest held charge, and a group such as OH is whole unless a note says otherwise. A layer's band edges are calculated apart, in the same functional on a k-mesh, and lined up by the potential at its inner atoms. They are the bulk material's, and lack a thin layer's confinement, though a monolayer's are those of the lone sheet. A crystal's have r²SCAN's shift from spin–orbit coupling, which nothing else has, and a glass's lie in the tails of its bands. Against 10 measured activation energies of H₂'s reaction with dangling bonds and of the H's loss, with zero-point terms, HSE06 was 0.35 eV off on average (16% of their size). That missed our marks, but beat predicting no change between like cases. The others' mean misses were: HISS 0.36 eV (17%), r²SCAN 0.39 eV (18%). At the Si and Ge of a channel, its barriers counted from H₂ in the gas were on average 0.33 eV too low (21%), and its energies to free an H atom 0.48 eV too high (18%). Some of the measured barriers count from H₂ dissolved in the oxide, which could move that first error by 0.1 eV (6%) either way. Those are all in Si, SiGe, SiC or SiO₂, and no other material's, passivant's or step's energy was checked. r²SCAN's anharmonic X–H stretches were on average 2.6% from 12 measured ones, some of them on free surfaces. That failed our check, as it did no better between like cases than predicting no change. Against 10 measured levels of dangling bonds at Si and SiC under SiO₂, HSE06 was 0.58 eV off on average (28% of the gap). That failed our check, as it did no better between like cases than predicting no change. On Si its +1/0 levels were on average 0.31 eV too low (28%), and its 0/−1 levels 0.13 eV too high (12%). On SiC those of a C adatom over a second-layer C, which may not be the measured centre, were 2.01 eV too high (62%). Against 46 measured levels of main-group defects in bulk crystals, placed in the middle of such stacks' channels, HSE06 gave a value for 43, and was 0.13 eV off on average (7% of the gap). That missed our marks, but beat predicting no change between like cases. Against 24 measured levels of transition metals placed likewise, HSE06 was 0.18 eV off on average (13% of the gap). That passed our check. Against 9 measured levels in insulators, which are less surely assigned, HSE06 gave a value for 7, and was 0.54 eV off on average (8% of the insulator's calculated gap), mostly too low. That missed our marks, but beat predicting no change between like cases. Against 36 measured valence offsets at insulators, HSE06 was 0.73 eV off on average (36% of their size), mostly too low. That missed our marks, but beat predicting no change between like cases. HSE06's isotropic hyperfine couplings were a median of 22% from 9 measured ones. That missed our marks, but beat predicting no change between like cases. For HfO₂ on Si(001), the HSE06 barrier for holes from Si into amorphous HfO₂, as a mean over its interfaces, is 0.20 eV (8%) under the median of 6 laboratories' measurements, which span 0.6 eV. For HfO₂ on Si(001), the HSE06 barrier for electrons from the valence edge of Si into amorphous HfO₂, as a mean over its interfaces, is 0.07 eV (2%) under one laboratory's measurement. "], "members": [{"member": "a dangling bond on Si, backed by three Si, at H111, 0.6 Å into the Si from interface 1, the upper (001) face of Si under HfO₂", "note": "The stack was built round an H atom at this site, so a larger passivant may have less room than one that was there as the insulator grew. In HSE06 the passivant isn't only a cap, as it also bonds to other atoms: in charge +1 and 0, Si99; in charge −1, Hf146 and Hf182. Such a charge's energies aren't those of one bond. Bare: In r²SCAN charge +1 lies 0.39 eV lower, by its relaxation alone, once the defect has moved to a site nearby, which isn't counted here. With the passivant: In HSE06's charge 0 every held start rebonded, so that the defect left the site at which it was made, or spread into the glass. A level to a charge that stayed includes that rearrangement, which needn't be undone when the carrier returns. With the passivant: In r²SCAN charge +1 lies 0.55 eV lower, by its relaxation alone, once the defect has moved to a site nearby, which isn't counted here. With the passivant: In r²SCAN charge −1 lies 0.63 eV lower, by its relaxation alone, once the defect has moved to a site nearby, which isn't counted here. With the passivant: In HSE06 these atoms have left their sites in the clean stack, by up to 1.8 Å: in charge +1, O110. The energies and levels of such a charge include that rearrangement.", "HSE06": 1.22, "HISS": 1.57, "TASK": 1.04, "r²SCAN": 0.98}, {"member": "a dangling bond on Si, backed by two Si and one O, at H113, 0.5 Å into the Si from interface 1, the upper (001) face of Si under HfO₂", "note": "In HSE06 these two charges are never the lowest together. The stack was built round an H atom at this site, so a larger passivant may have less room than one that was there as the insulator grew. In HSE06 the passivant isn't only a cap, as it also bonds to other atoms: in charge +1, Si93; in charge 0, Si93 and Hf146; in charge −1, Hf146 and Hf163. Such a charge's energies aren't those of one bond. With the passivant: In HSE06's charge +1 every held start rebonded, so that the defect left the site at which it was made, or spread into the glass. A level to a charge that stayed includes that rearrangement, which needn't be undone when the carrier returns.", "HSE06": 0.16, "HISS": 0.31, "TASK": -0.08, "r²SCAN": -0.02}], "agreement": {"margin": 0.05, "HISS against HSE06": {"on_each_member's_sign": {"agree": 2, "disagree": 0}, "on_each_pair's_order": {"agree": 1, "disagree": 0}, "mean_difference": 0.25, "mean_absolute_difference_as_percent_of_the_mean_size": 36.2, "mean_absolute_difference_in_changes_between_members_as_percent_of_their_mean_size": 18.9}, "TASK against HSE06": {"on_each_member's_sign": {"agree": 1, "disagree": 1}, "on_each_pair's_order": {"agree": 1, "disagree": 0}, "mean_difference": -0.21, "mean_absolute_difference_as_percent_of_the_mean_size": 30.4, "mean_absolute_difference_in_changes_between_members_as_percent_of_their_mean_size": 5.7}, "r²SCAN against HSE06": {"on_each_member's_sign": {"agree": 1, "disagree": 0, "too_close_to_tell": 1}, "on_each_pair's_order": {"agree": 1, "disagree": 0}, "mean_difference": -0.21, "mean_absolute_difference_as_percent_of_the_mean_size": 30.4, "mean_absolute_difference_in_changes_between_members_as_percent_of_their_mean_size": 5.7}}}]}